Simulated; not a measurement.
{"material": "amorphous SiO₂/largely crystalline HfO₂ with an oxide layer of 75% Ba and 25% Sr", "family": "dipole layers between amorphous silica and largely crystalline hafnia", "design": {"dopant": "Sr", "codopant": "Ba", "share": 75}, "added_cations_1e14_per_cm2": {"Ba": 5.44, "Sr": 1.81}, "method": "Learned potentials made this structure. NEP89 quenched the two films, and PET-MAD relaxed them, and then, with every mass set to 25 u, melted the middle of the stack at 5000 K, held it at 3200 K for 4.5 ps, cooled it to 1400 K in 9 ps and then to 100 K, and relaxed it. r²SCAN at 500 eV (PAW, Γ point, dipole correction) then relaxed it for up to 12 steps, towards 0.12 eV/Å. Atoms tagged 0 stayed where the potentials put them, and those tagged 2 moved as one body. The undoped stacks' and crystalline oxides' values were calculated beforehand in the DFT code, with the same PAW files. A threshold shift is the vacuum step of a blank, which is the same stack with a layer of HfO₂, less this stack's.", "check_against_measurements": "This method missed its check: for six elements, differences between mean shifts were 0.32 V off, where 0.25 was allowed and predicting no change gives 0.44. That supports a large change's direction, and not its size. The other quantities are unchecked. No measured shift was compared for Ba. Measured with Sr alone, in other stacks: the most negative of five caps of unknown dose (Kirsch et al., Applied Physics Letters, 2008), whose shifts were 0.25 to 0.6 V in size (Sivasubramani et al., VLSI Symposium 2007).", "limits": "There is no silicon channel, gate metal or fixed charge, and the layer was put at the interface by hand. The potentials have no explicit long-range electrostatics. PET-MAD's energies favour large dipoles more than r²SCAN's do, so it probably exaggerates differences between layers. The slab's free faces can set its gap. The melt's height is fixed by an assumed volume for each oxide, which the added thickness mostly repeats.", "note": "This is one small glass. Its step scatters from glass to glass by 0.6 to 1.2 V, depending on the layer, so only the mean of many is a prediction. A state's shares are as the DFT code divides it among the atoms, and another division would give other shares.", "zero_of_the_shifts": "The blank only adds HfO₂ to HfO₂, which should shift nothing, yet its vacuum step lies 0.26 ± 0.05 V from that of the stack with no layer, for an unknown cause. So the zero of these shifts is unsure by about that much, and those from the blank were mostly more negative than the measured ones.", "threshold_shift_of_all_cells_V": {"mean": -1.369, "standard_error": 0.078, "cells": 128, "mean_from_the_stack_with_no_layer": -1.104}, "r2SCAN": {"vacuum_step_hafnia_less_silica_eV": -0.711, "slab_gap_eV": 3.934, "highest_filled_state_shares": {"Si": 0.0, "O": 0.95, "Hf": 0.02, "Ba": 0.03, "Sr": 0.0}, "lowest_empty_state_shares": {"Si": 0.0, "O": 0.39, "Hf": 0.6, "Ba": 0.01, "Sr": 0.0}, "threshold_shift_V": -1.264, "largest_force_left_eV_per_angstrom": 0.503, "dopants": {"Ba": {"effective_coordination_number": 6.12, "oxygen_bond_angstrom": 2.747, "share_of_its_oxygens_on_Si": 0.5, "share_of_its_oxygens_on_Hf": 0.54}, "Sr": {"effective_coordination_number": 5.31, "oxygen_bond_angstrom": 2.506, "share_of_its_oxygens_on_Si": 0.83, "share_of_its_oxygens_on_Hf": 0.17}}, "Si_O_Si_bridges": 43, "oxygens_on_one_Si": 10, "O_O_bonds": 0}, "structure_from_the_learned_potentials": {"cell_angstrom": [10.5, 10.5, 30.0], "elements": "Si Si O O O Si O Si Si O O Si O O Si O O O O O O Si O O Si Si Si Si O O O Si O O O O Si O Si O O O O O Si O O O Si O O Si O Si O O Si O O O Si O Si O O O O O Si O Si O O O O Hf O Hf O Hf O O Hf O Hf Hf O O Hf O O O Hf O Hf O Hf O O O Hf O Hf O Hf Hf O Hf O O O O O O O O O O O O Hf O O O O Hf Hf O O Hf O O O Hf Hf Hf O Hf O O Hf O O O Ba O Sr O O O O Ba O Ba Sr Ba O Ba Ba O", "tags": "0110110001000111101101101011110110011101111111001001001110100000110001002121111122221222211212122111112211122121112121212212121212222122211122111111111111111111", "positions_angstrom": [[5.265, 9.789, 6.455], [7.638, 5.697, 9.514], [2.145, 8.641, 16.053], [4.364, 3.748, 6.86], [8.627, 5.003, 10.592], [10.108, 6.675, 13.682], [2.082, 4.79, 7.51], [4.171, 7.804, 8.468], [0.012, 1.104, 7.182], [2.031, 9.168, 11.366], [4.382, 6.175, 8.188], [0.307, 8.926, 6.19], [2.952, 1.602, 7.665], [1.128, 2.672, 13.847], [9.818, 3.942, 10.423], [9.132, 2.481, 10.397], [7.738, 0.663, 11.821], [5.263, 8.869, 7.832], [2.832, 4.244, 12.733], [9.801, 0.737, 17.267], [6.665, 4.502, 8.98], [3.308, 8.143, 11.684], [1.77, 2.915, 9.411], [0.81, 10.486, 6.293], [2.176, 1.385, 13.899], [8.231, 9.89, 6.427], [1.835, 8.796, 14.506], [8.392, 7.622, 11.383], [5.348, 0.323, 15.92], [2.778, 1.228, 12.412], [0.596, 0.721, 8.68], [4.902, 1.847, 15.622], [7.552, 8.548, 12.351], [3.448, 6.298, 5.819], [4.139, 8.991, 5.529], [9.117, 8.326, 10.046], [3.016, 10.474, 11.448], [5.814, 5.924, 15.904], [2.056, 1.378, 8.998], [3.204, 6.523, 11.622], [0.444, 4.047, 11.564], [1.471, 10.466, 14.261], [7.108, 6.857, 10.55], [5.807, 2.581, 14.569], [4.021, 5.151, 11.986], [4.36, 9.612, 11.891], [1.498, 8.148, 5.399], [10.365, 4.466, 8.986], [1.222, 4.082, 12.949], [6.758, 9.815, 5.768], [2.825, 8.132, 7.61], [5.722, 3.534, 9.909], [8.307, 6.558, 8.28], [2.994, 7.885, 6.002], [4.116, 8.136, 10.027], [3.06, 0.608, 9.976], [7.995, 2.207, 11.593], [8.932, 0.849, 6.819], [8.496, 2.939, 12.931], [9.318, 9.075, 5.501], [3.603, 5.219, 7.08], [0.397, 2.699, 7.071], [4.455, 2.186, 7.466], [5.073, 0.924, 6.629], [6.569, 2.863, 11.076], [4.502, 4.352, 10.622], [5.297, 2.321, 8.865], [10.45, 8.149, 7.608], [1.056, 3.74, 8.18], [5.142, 5.472, 13.068], [9.045, 8.014, 8.438], [8.076, 9.159, 7.86], [2.052, 5.659, 24.541], [8.541, 3.122, 16.161], [9.048, 5.659, 24.538], [8.659, 2.202, 17.879], [4.649, 2.729, 16.983], [0.128, 6.052, 20.531], [3.05, 8.229, 13.505], [7.221, 0.585, 20.402], [9.041, 2.85, 24.597], [2.047, 0.408, 24.547], [0.299, 1.7, 24.175], [0.303, 0.447, 22.592], [5.487, 3.056, 18.955], [9.054, 9.538, 23.078], [9.053, 0.41, 24.549], [0.298, 3.173, 22.789], [3.8, 6.949, 24.173], [8.897, 6.353, 14.658], [5.429, 1.586, 20.472], [5.55, 8.099, 24.6], [7.386, 8.162, 20.414], [5.545, 0.408, 24.534], [5.528, 9.994, 17.774], [7.308, 0.442, 22.591], [2.051, 4.286, 23.07], [9.221, 4.394, 20.925], [1.407, 4.304, 20.7], [2.01, 4.607, 17.432], [5.809, 6.767, 17.66], [3.46, 2.941, 19.491], [9.045, 4.284, 23.072], [7.286, 5.695, 22.591], [7.316, 5.228, 20.363], [3.45, 0.881, 20.404], [7.339, 3.932, 18.79], [5.543, 4.288, 23.074], [2.052, 2.851, 24.598], [7.156, 9.567, 18.968], [2.05, 8.101, 24.599], [6.7, 1.387, 18.294], [1.486, 1.347, 20.057], [2.444, 6.649, 20.169], [7.304, 8.419, 22.788], [5.732, 4.173, 20.881], [5.545, 5.657, 24.552], [8.676, 9.627, 21.006], [3.788, 0.44, 22.586], [8.847, 6.878, 20.906], [5.551, 9.53, 23.07], [5.542, 2.849, 24.598], [0.128, 6.767, 18.757], [3.801, 8.415, 22.781], [6.175, 8.478, 16.66], [3.795, 1.699, 24.167], [2.823, 4.828, 19.159], [3.797, 3.163, 22.773], [5.628, 9.46, 21.008], [7.299, 6.948, 24.175], [0.303, 8.419, 22.778], [0.304, 5.696, 22.586], [7.292, 3.169, 22.779], [0.063, 2.64, 20.47], [0.303, 6.952, 24.169], [2.052, 9.537, 23.072], [3.804, 5.692, 22.59], [4.013, 7.855, 20.559], [10.318, 3.233, 18.598], [2.648, 9.456, 20.802], [7.296, 1.702, 24.169], [9.055, 8.099, 24.601], [4.686, 5.19, 18.485], [7.436, 6.666, 18.788], [8.489, 0.993, 14.522], [0.681, 5.359, 13.819], [6.452, 9.767, 10.456], [3.283, 1.803, 15.013], [5.818, 6.884, 20.774], [0.452, 8.006, 14.088], [9.596, 6.84, 12.144], [1.021, 9.101, 18.331], [4.544, 8.173, 18.636], [5.79, 8.041, 14.2], [7.209, 4.478, 14.272], [9.892, 5.332, 16.842], [8.787, 1.752, 20.131], [1.813, 1.929, 17.369], [3.663, 4.822, 15.394], [3.777, 0.262, 18.552]]}, "structure_after_r2SCAN": {"cell_angstrom": [10.5, 10.5, 30.0], "elements": "Si Si O O O Si O Si Si O O Si O O Si O O O O O O Si O O Si Si Si Si O O O Si O O O O Si O Si O O O O O Si O O O Si O O Si O Si O O Si O O O Si O Si O O O O O Si O Si O O O O Hf O Hf O Hf O O Hf O Hf Hf O O Hf O O O Hf O Hf O Hf O O O Hf O Hf O Hf Hf O Hf O O O O O O O O O O O O Hf O O O O Hf Hf O O Hf O O O Hf Hf Hf O Hf O O Hf O O O Ba O Sr O O O O Ba O Ba Sr Ba O Ba Ba O", "tags": "0110110001000111101101101011110110011101111111001001001110100000110001002121111122221222211212122111112211122121112121212212121212222122211122111111111111111111", "positions_angstrom": [[5.265, 9.789, 6.455], [7.634, 5.698, 9.517], [1.702, 8.691, 16.171], [4.364, 3.748, 6.86], [8.586, 4.952, 10.592], [9.901, 6.377, 13.671], [2.082, 4.79, 7.51], [4.171, 7.804, 8.468], [0.012, 1.104, 7.182], [1.824, 8.856, 11.27], [4.382, 6.175, 8.188], [0.307, 8.926, 6.19], [2.952, 1.602, 7.665], [1.086, 2.518, 13.844], [9.748, 3.874, 10.358], [9.092, 2.427, 10.167], [7.644, 0.41, 11.167], [5.263, 8.869, 7.832], [2.708, 4.075, 12.6], [9.465, -0.217, 17.029], [6.665, 4.502, 8.98], [3.026, 8.001, 12.039], [1.785, 2.912, 9.414], [0.81, 10.486, 6.293], [1.86, 1.062, 13.743], [8.231, 9.89, 6.427], [1.364, 8.647, 14.641], [8.504, 7.621, 11.375], [5.108, -0.55, 15.677], [2.24, 0.929, 12.196], [0.596, 0.721, 8.68], [4.723, 0.984, 15.367], [7.744, 8.513, 12.446], [3.448, 6.298, 5.819], [4.139, 8.991, 5.529], [9.214, 8.264, 10.036], [2.764, 10.198, 11.305], [5.823, 5.0, 15.804], [2.056, 1.378, 8.998], [3.352, 6.453, 11.823], [0.318, 3.881, 11.552], [0.948, 10.258, 14.146], [7.16, 6.878, 10.587], [5.601, 1.78, 14.33], [3.981, 4.938, 11.982], [4.04, 9.415, 12.054], [1.498, 8.148, 5.399], [10.365, 4.466, 8.986], [1.122, 3.901, 12.908], [6.758, 9.815, 5.768], [2.825, 8.132, 7.61], [5.745, 3.502, 9.91], [8.307, 6.558, 8.28], [2.994, 7.885, 6.002], [4.116, 8.079, 10.011], [2.994, 0.417, 9.892], [7.998, 1.928, 11.316], [8.932, 0.849, 6.819], [8.57, 2.313, 12.758], [9.318, 9.075, 5.501], [3.603, 5.219, 7.08], [0.397, 2.699, 7.071], [4.455, 2.186, 7.466], [5.073, 0.924, 6.629], [6.616, 2.858, 11.087], [4.472, 4.284, 10.567], [5.297, 2.321, 8.865], [10.45, 8.149, 7.608], [1.056, 3.74, 8.18], [5.116, 4.969, 13.081], [9.045, 8.014, 8.438], [8.076, 9.159, 7.86], [1.839, 4.674, 24.29], [8.372, 2.242, 15.896], [8.835, 4.674, 24.287], [8.415, 1.314, 17.614], [4.475, 1.811, 16.763], [-0.075, 5.093, 20.293], [2.534, 8.057, 13.638], [7.011, -0.363, 20.173], [8.828, 1.864, 24.346], [1.834, -0.577, 24.296], [0.086, 0.715, 23.924], [0.09, -0.538, 22.341], [5.265, 2.109, 18.743], [8.841, 8.553, 22.827], [8.84, -0.575, 24.298], [0.085, 2.188, 22.538], [3.587, 5.964, 23.922], [8.586, 5.862, 14.402], [5.231, 0.642, 20.268], [5.336, 7.113, 24.35], [7.177, 7.195, 20.198], [5.332, -0.577, 24.283], [5.325, 9.102, 17.534], [7.094, -0.544, 22.34], [1.838, 3.301, 22.819], [9.011, 3.434, 20.672], [1.192, 3.338, 20.444], [1.812, 3.703, 17.173], [5.658, 5.866, 17.52], [3.253, 2.022, 19.281], [8.832, 3.299, 22.821], [7.073, 4.71, 22.34], [7.117, 4.268, 20.13], [3.244, -0.033, 20.196], [7.11, 2.995, 18.543], [5.33, 3.303, 22.823], [1.839, 1.866, 24.347], [6.946, 8.614, 18.76], [1.837, 7.116, 24.348], [6.488, 0.435, 18.069], [1.261, 0.395, 19.805], [2.23, 5.689, 19.948], [7.091, 7.434, 22.538], [5.524, 3.224, 20.633], [5.332, 4.671, 24.301], [8.497, 8.672, 20.745], [3.575, -0.546, 22.335], [8.658, 5.938, 20.72], [5.338, 8.545, 22.819], [5.329, 1.864, 24.347], [-0.124, 5.791, 18.514], [3.588, 7.43, 22.53], [6.019, 7.563, 16.493], [3.582, 0.714, 23.916], [2.602, 3.902, 18.913], [3.584, 2.178, 22.522], [5.415, 8.497, 20.769], [7.086, 5.963, 23.924], [0.09, 7.434, 22.528], [0.091, 4.711, 22.335], [7.079, 2.184, 22.528], [-0.15, 1.707, 20.196], [0.09, 5.967, 23.918], [1.838, 8.552, 22.821], [3.591, 4.707, 22.339], [3.769, 6.952, 20.263], [10.112, 2.283, 18.326], [2.415, 8.521, 20.557], [7.082, 0.717, 23.918], [8.842, 7.114, 24.35], [4.45, 4.27, 18.208], [7.306, 5.748, 18.586], [8.447, 0.16, 14.112], [0.569, 5.154, 13.813], [6.15, 9.397, 10.448], [3.104, 1.084, 14.754], [5.584, 5.918, 20.447], [0.012, 7.751, 14.339], [9.654, 6.724, 12.102], [0.235, 8.397, 18.454], [4.317, 7.28, 18.37], [6.146, 7.136, 14.098], [7.084, 3.632, 14.115], [9.814, 4.395, 16.553], [8.578, 0.795, 19.869], [1.673, 0.852, 17.139], [3.631, 3.943, 15.33], [3.635, -0.61, 18.374]]}, "run_times": ["melt and quench of 2 cells with the learned potential PET-MAD, 64 runs (160 atoms): 3,698 to 8,943 s each on 4 vCPUs (AMD EPYC, Intel Xeon).", "r²SCAN relaxation, 128 runs (160 atoms): 133 to 767 s each on 16 vCPUs (AMD EPYC, Intel Xeon).", "HSE06 single point, 4 runs (160 atoms): 456 to 1,087 s each on 16 vCPUs (AMD EPYC, Intel Xeon)."]}